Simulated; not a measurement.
{"formula": "Sr6In2O", "space_group": "Fm-3m", "property": "orbital make-up of the electronic states", "method": {"name": "r²SCAN, with Löwdin's projections of the states", "program": "our DFT code", "known_error": "In our tests on 61 crystals, our DFT code and VASP agreed within 0.05 eV on a centre and 1 point on a share nine times in ten, but another choice of orbitals often changes a share by 10 to 60% of itself, and typically moves a centre by 0.1 eV, or by 0.3 for an early metal's d and 0.7 for a metal's p."}, "notes": ["Our DFT code projects the states on free atoms' orbitals, made orthogonal by Löwdin's method, and our own script averages over energy, so counts and shares are approximate.", "A shell's centre is the mean energy of the middle 80% of its filled states, over all its element's atoms, and its marks are the means around their 10% and 90% points. Its count includes its share of the bonds, so a formally empty shell has one too.", "What a shell has below the lowest energy that is counted, as in the 2s bands of N, O and F, is left out, so its count can be short.", "Energies are from the Fermi level, and states are counted down to −12 eV, or −17 for In 5s. A shell may have gaps between its marks, so its centre is a mean and needn't be a level. Weight in a distant band can pull a mark far out, and the centre too.", "Densities of states are of both spins, and are converged to about 5%, except beside narrow peaks and in dips. Those at the Fermi level are averaged over about 0.1 eV, so beside a steep edge they take in its tail.", "The rest of the states lies in shells that aren't named, such as most elements' outer s, or in no orbital, as between the atoms. Most metals' empty p shells aren't projected on, so their neighbours' counts and shares take in part of that weight.", "The empty d shell of Sr is projected on for the shares, and not for the counts.", "The d shell of Sr is wide enough to take in part of the neighbours' states, so its weight at the Fermi level can be too high.", "These states are calculated without spin–orbit coupling, which would split In 5p.", "The remaining notes are on the crystal's structure and ground state.", "r²SCAN can give a metal moments that are too large, or that the real one lacks, and can choose the wrong order."], "structure": {"cell": {"a": 10.653}, "sites": [["Sr", "24e", 0.2403, 0, 0], ["In", "8c", 0.25, 0.25, 0.25], ["O", "4a", 0, 0, 0]], "relaxed_in": "r²SCAN", "starting_structure": "a calculated one from the Alexandria database"}, "values": {"filled_shells": {"In 5s": {"electrons_per_atom": 1.7, "centre_eV": -4.83, "lower_mark_eV": -5.3, "upper_mark_eV": -3.3}, "In 5p": {"electrons_per_atom": 3.7, "centre_eV": -0.76, "lower_mark_eV": -1.7, "upper_mark_eV": -0.1}, "O 2p": {"electrons_per_atom": 5.4, "centre_eV": -4.78, "lower_mark_eV": -4.9, "upper_mark_eV": -4.6}}, "states_at_the_fermi_level_per_eV_per_atom": 0.7, "mean_states_per_eV_per_atom_in_ranges_from_the_fermi_level": {"−1.5 to 0 eV": 0.7, "−0.3 to 0 eV": 0.98, "0 to 0.3 eV": 0.35, "0 to 1.5 eV": 0.59}, "shares_at_the_fermi_level_percent": {"Sr 4d": 54, "In 5p": 42, "the rest": 4}, "states_at_the_fermi_level_per_eV_per_atom_of_its_element": {"Sr 4d": 0.56, "In 5s": 0.01, "In 5p": 1.3, "O 2p": 0.004}}, "ground_state": {"method": "r²SCAN", "program": "our DFT code", "energy_above_hull_meV_per_atom": 53, "magnetic_order": "ferromagnetic", "kind_of_order_is_decided_in_this_method": false}, "notes_on_the_results": {"notes": ["Within 1.5 eV of the Fermi level the density of states, per eV and atom and averaged over about 0.1 eV, is highest (1.37) at +1.40 eV. Within 1.5 eV of the Fermi level it is lowest (0.18) at +0.30 eV."]}, "run_times": {"this_property": ["Our DFT code, r²SCAN single point with density of states, 4 runs (9 atoms, 11×11×11 k-mesh for the density of states, spin-polarised): from 22 s (6×6×6 k-mesh) to 39 s (9×9×9 k-mesh) on 16 vCPUs (AMD EPYC), summing to 2.0 min.", "Of these, the runs added for the analysis of the shells (methods run: r²SCAN) used 15 vCPU-minutes.", "Of these, the runs added for the analysis of the Fermi level (methods run: r²SCAN) used 16 vCPU-minutes.", "A calculation may also rest on runs that weren't added for it."]}}